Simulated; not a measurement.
{"formula": "V6CoSn", "space_group": "Pm-3", "property": "orbital make-up of the electronic states", "method": {"name": "r²SCAN, with Löwdin's projections of the states", "program": "our DFT code", "known_error": "In our tests on 61 crystals, our DFT code and VASP agreed within 0.05 eV on a centre and 1 point on a share nine times in ten, but another choice of orbitals often changes a share by 10 to 60% of itself, and typically moves a centre by 0.1 eV, or by 0.3 for an early metal's d and 0.7 for a metal's p."}, "notes": ["Our DFT code projects the states on free atoms' orbitals, made orthogonal by Löwdin's method, and our own script averages over energy, so counts and shares are approximate.", "A shell's centre is the mean energy of the middle 80% of its filled states, over all its element's atoms, and its marks are the means around their 10% and 90% points. Its count includes its share of the bonds, so a formally empty shell has one too.", "Energies are from the Fermi level, and states are counted down to −12 eV, or −17 for V 3d, Sn 5s and Sn 5p. A shell may have gaps between its marks, so its centre is a mean and needn't be a level. Weight in a distant band can pull a mark far out, and the centre too.", "Densities of states are of both spins, and are converged to about 5%, except beside narrow peaks and in dips. Those at the Fermi level are averaged over about 0.1 eV, so beside a steep edge they take in its tail.", "The rest of the states lies in shells that aren't named, such as most elements' outer s, or in no orbital, as between the atoms. Most metals' empty p shells aren't projected on, so their neighbours' counts and shares take in part of that weight.", "These states are calculated without spin–orbit coupling, which would split Sn 5p.", "The remaining notes are on the crystal's structure and ground state.", "r²SCAN puts the magnetic metals Cr, Fe and Co too low in energy beside many of their compounds, so one that has been made can seem unstable, most of all where that element is among its competing phases.", "r²SCAN can give a metal moments that are too large, or that the real one lacks, and can choose the wrong order."], "caution": "The crystal's structure or ground state is in some doubt; see the notes after the results.", "structure": {"cell": {"a": 4.796}, "sites": [["V", "6f", 0.2343, 0, 0.5], ["Co", "1a", 0, 0, 0], ["Sn", "1b", 0.5, 0.5, 0.5]], "relaxed_in": "r²SCAN", "starting_structure": "a calculated one from the Open Quantum Materials Database"}, "values": {"filled_shells": {"V 3d": {"electrons_per_atom": 4.0, "centre_eV": -1.65, "lower_mark_eV": -3.6, "upper_mark_eV": -0.4}, "Co 3d": {"electrons_per_atom": 7.7, "centre_eV": -2.49, "lower_mark_eV": -3.5, "upper_mark_eV": -1.0}, "Sn 5s": {"electrons_per_atom": 1.3, "centre_eV": -8.94, "lower_mark_eV": -9.7, "upper_mark_eV": -5.2}, "Sn 5p": {"electrons_per_atom": 3.2, "centre_eV": -3.8, "lower_mark_eV": -5.5, "upper_mark_eV": -1.7}}, "states_at_the_fermi_level_per_eV_per_atom": 1.1, "mean_states_per_eV_per_atom_in_ranges_from_the_fermi_level": {"−1.5 to 0 eV": 1.25, "−0.3 to 0 eV": 1.02, "0 to 0.3 eV": 1.16, "0 to 1.5 eV": 0.98}, "shares_at_the_fermi_level_percent": {"V 3d": 82, "Co 3d": 6, "Sn 5p": 2, "the rest": 10}, "states_at_the_fermi_level_per_eV_per_atom_of_its_element": {"V 3d": 1.2, "Co 3d": 0.56, "Sn 5s": 0.027, "Sn 5p": 0.14}}, "ground_state": {"method": "r²SCAN", "program": "our DFT code", "energy_above_hull_meV_per_atom": 110, "magnetic_order": "antiferromagnetic"}, "notes_on_the_results": {"notes": ["Within 1.5 eV of the Fermi level the density of states, per eV and atom and averaged over about 0.1 eV, is highest (1.65) at −1.40 eV. It stays above half of that from −2.53 to −0.58 eV, which reaches beyond those 1.5 eV. Within 1.5 eV of the Fermi level it is lowest (0.55) at +0.85 eV.", "The remaining notes are on the crystal's structure and ground state.", "In its magnetic order, a distortion strains the crystal by up to 0.5% and shifts atoms by up to 0.01 Å, which is averaged out in the structure that is given."]}, "run_times": {"this_property": ["Our DFT code, r²SCAN single point with density of states (16 atoms, 256 k-points, 1,372-point k-mesh for the density of states, spin-polarised): 87 s on 16 vCPUs (AMD EPYC)."]}}